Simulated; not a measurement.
{"formula": "Fr4CuSb2Cl12", "space_group": "C2/m", "property": "relaxed structure and formation energy", "method": {"name": "r²SCAN+rVV10", "program": "dft", "known_error": "On compounds with a large volume per atom in our tests, it missed measured formation enthalpies by 0.06 eV per atom and volumes by 1.7% on average."}, "notes": ["The values with spin–orbit coupling rest on a further run, with no atom moved and the spins started along c. All the others leave it out.", "The hull is built from a list of measured and predicted phases of these elements, in the same method. Most of those were relaxed by a learned potential and then loosely by DFT, which in a few left the potential's cell as it was.", "The states at the Fermi level are averaged over about 0.1 eV.", "A label such as Fr1 counts that element's sites, in the structure's order.", "Our list of phases has no other structure of this formula, so none was compared.", "Nearly all the compounds of Fr from which the hull is built are copies of like elements' compounds, so a missing competing phase is likelier than usual.", "r²SCAN binds monovalent Cu in halides too weakly against divalent Cu and the metal, by 0.3 to 0.5 eV for each Cu atom in our tests against measurement. So it makes the real CuCl, CuBr and CuI unstable, and halides with less Cu too stable.", "Francium has no stable isotope, so this crystal is radioactive.", "Without a U, r²SCAN+rVV10 can turn an insulating oxide or halide with moments into a metal.", "r²SCAN+rVV10 can give a metal moments that are too large, or that the real one lacks, and can choose the wrong order."], "caution": "Some of these results are doubtful; see the notes after them.", "structure": {"cell": {"a": 13.045, "b": 7.335, "c": 13.015, "beta": 111.83}, "sites": [["Fr", "4i", 0.1227, 0, 0.3735], ["Fr", "4i", 0.3741, 0, 0.1232], ["Cu", "2a", 0, 0, 0], ["Sb", "4i", 0.2535, 0, 0.7488], ["Cl", "4i", 0.1286, 0, 0.87], ["Cl", "4i", 0.37, 0, 0.6272], ["Cl", "8j", 0.1121, 0.2247, 0.113], ["Cl", "8j", 0.1333, 0.2395, 0.6309]], "relaxed_in": "r²SCAN+rVV10", "before_relaxation": {"source": "a guess, made by putting other elements into another crystal's structure, with its cell estimated from like compounds, by learned potentials and a fit to DFT's volumes", "space_group": "C2/m", "cell": {"a": 13.365, "b": 7.365, "c": 13.335, "beta": 113.18}, "sites": [["Fr", "4i", 0.1245, 0, 0.3736], ["Fr", "4i", 0.3749, 0, 0.1227], ["Cu", "2a", 0, 0, 0], ["Sb", "4i", 0.2495, 0, 0.7496], ["Cl", "4i", 0.1272, 0, 0.8708], ["Cl", "4i", 0.3653, 0, 0.6313], ["Cl", "8j", 0.1134, 0.2263, 0.1133], ["Cl", "8j", 0.1288, 0.241, 0.6299]]}}, "values": {"formation_energy_eV_per_atom": -1.637, "energy_above_hull_meV_per_atom": 0, "band_gap_eV": 0.0, "states_at_fermi_level_per_eV_per_atom": 0.11, "unenhanced_sommerfeld_coefficient_mJ_per_K2_per_mol_of_atoms": 0.26, "density_g_per_cm3": 4.67, "volume_Å3_per_atom": 30.42, "magnetic_order": "ferromagnetic", "kind_of_order_is_decided_in_this_method": false, "net_moment_μB_per_formula_unit": 0.25, "formation_energy_with_spin_orbit_eV_per_atom": -1.632, "band_gap_with_spin_orbit_eV": 0.0, "states_at_fermi_level_with_spin_orbit_per_eV_per_atom": 0.11, "dimensions_of_bonding": 3, "is_polar": false, "nearest_neighbours_Å": {"Cu–Cl": 2.33, "Sb–Cl": 2.47, "Fr–Cl": 3.61}, "neighbours": {"Fr1 and Fr2": "12 Cl at 3.61 to 3.76 Å [FrCl₁₂ cuboctahedron]", "Cu": "6 Cl (4 at 2.33 and 2 at 2.79 Å) [CuCl₆ octahedron, uneven bonds]", "Sb": "6 Cl at 2.47 to 2.84 Å [SbCl₆ octahedron, uneven bonds]", "Cl1": "1 Sb at 2.66 Å, 1 Cu at 2.79 Å (Sb–Cl–Cu 179°) and 4 Fr (1 at 3.61, 1 at 3.64 and 2 at 3.67 Å)", "Cl2 and Cl4": "1 Sb at 2.47 to 2.57 Å and 4 Fr at 3.66 to 3.76 Å", "Cl3": "1 Cu at 2.33 Å, 1 Sb at 2.84 Å (Cu–Cl–Sb 179°) and 4 Fr (1 at 3.73, 1 at 3.74 and 2 at 3.75 Å)"}, "lowest_mixture_of_other_formulas": [{"formula": "Fr3Sb2Cl9", "space_group": "P-3m1", "share_of_atoms": 0.737, "formation_energy_eV_per_atom": -1.695, "structure_is_by_analogy": true}, {"formula": "FrCuCl3", "space_group": "P6_122", "share_of_atoms": 0.263, "formation_energy_eV_per_atom": -1.452, "structure_is_by_analogy": true}], "energy_above_that_mixture_meV_per_atom": -5}, "notes_on_the_results": {"notes": ["DFT reaches this structure both by itself and after a learned potential has taken the relaxation's first steps. No distortion of lower symmetry was looked for, except any that an order of spins or orbitals brings, so the crystal may be unstable against one.", "Through its 6 Cl, Cu shares corners with 6 Sb. Through its 6 Cl, Sb shares corners with 3 Cu. That count leaves out Fr.", "The formation energy is relative to bcc Fr (a calculated form, as the solid has never been made), fcc Cu, rhombohedral Sb and Cl₂ molecules.", "The relaxed crystal is itself among the listed phases, one built by analogy with a form of Cs₄CuSb₂Cl₁₂.", "The magnetic order is undecided, since no order with opposed spins was tried.", "Its Fermi level lies about 0.5 eV below a gap of about 2.0 eV, with 1 hole between them for every 19 atoms."]}, "run_times": {"relaxation_and_ground_state": ["The learned potential PET-MAD, first guess at the structure, which DFT may not use (19 atoms): 12 s on 4 vCPUs (AMD EPYC).", "r²SCAN+rVV10 single point, 8 runs (19 atoms): from 26 s (64 k-points, light settings) to 3.4 min (192 k-points, spin-polarised) on 16 vCPUs, summing to 11 min.", "r²SCAN+rVV10 relaxation, with its SCF unconverged, 2 runs (19 atoms, 64 k-points, spin-polarised, 1 step): 7.4 to 12 min each on 16 vCPUs (Intel Xeon).", "r²SCAN+rVV10 relaxation, 2 runs (19 atoms, 64 k-points, spin-polarised, 13 steps): 27 to 35 min each on 32 vCPUs (Intel Xeon).", "r²SCAN+rVV10 relaxation (19 atoms, 24 k-points, spin-polarised, 4 steps): 3.9 min on 16 vCPUs (Intel Xeon).", "r²SCAN+rVV10 single point with band energies, 3 runs (19 atoms, 192 k-points, spin-polarised): from 3.5 min (bands at 24 k-points) to 5.3 min (bands at 149 k-points) on 16 vCPUs (Intel Xeon), summing to 13 min.", "r²SCAN+rVV10 single point with density of states (19 atoms, 32 k-points, 256-point k-mesh for the density of states, spin-polarised): 2.0 min on 16 vCPUs (Intel Xeon).", "r²SCAN+rVV10+SOC single point with density of states (19 atoms, 32 k-points, 256-point k-mesh for the density of states): 18 min on 16 vCPUs (Intel Xeon).", "Together these used 51 vCPU-hours."]}}